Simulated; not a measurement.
{"formula": "Co3GaAl2", "space_group": "P4/mmm", "property": "Bader charges", "method": {"name": "r²SCAN, with Bader's analysis of the density", "program": "our DFT code", "known_error": "In our tests on over 100 crystals, our DFT code's and VASP's mean charges of an element differed by 0.01 e in the median, and by about 0.3 e at most, in perchlorates, where our DFT code's match a calculation with all the electrons."}, "notes": ["Sites are numbered by element in the order of the structure's list, and are given only where an element's atoms differ by 0.05 e or more.", "A Bader charge is not an oxidation state: in a salt it's usually smaller, and in an alloy it also counts how the atoms share the space.", "Our own script averages the atoms' charges, and gives any maximum of the density on a bond between two like atoms of a non-metal or metalloid to those atoms.", "Electrons between the atoms, as in an electride, count as an atom's unless the density has a maximum there.", "The remaining notes are on the crystal's structure and ground state.", "r²SCAN can give a metal moments that are too large, or that the real one lacks, and can choose the wrong order."], "caution": "The crystal's structure or ground state is in some doubt; see the notes after the results.", "values": {"mean_charges_e": {"Co": -1.43, "Ga": 0.26, "Al": 2.02}, "charges_of_unlike_sites_e": {"Co1": -2.02, "Co2": -1.14}, "mean_basin_volumes_Å3": {"Co": 15.8, "Ga": 11.5, "Al": 5.0}}, "structure": {"cell": {"a": 2.858, "c": 8.432}, "sites": [["Co", "1a", 0, 0, 0], ["Co", "2g", 0, 0, 0.3333], ["Ga", "1d", 0.5, 0.5, 0.5], ["Al", "2h", 0.5, 0.5, 0.1656]], "relaxed_in": "r²SCAN", "starting_structure": "a calculated one from the Alexandria database"}, "ground_state": {"method": "r²SCAN", "program": "our DFT code", "energy_above_hull_meV_per_atom": 0, "magnetic_order": "antiferromagnetic"}, "notes_on_the_results": {"notes": ["The remaining notes are on the crystal's structure and ground state.", "In its magnetic order, a distortion strains the crystal by up to 1.6%, which is averaged out in the structure that is given."]}, "run_times": {"this_property": ["Our DFT code, r²SCAN single point with Bader charges (12 atoms, 800 k-points, spin-polarised): 49 s on 16 vCPUs (AMD EPYC)."]}}